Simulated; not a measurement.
{"formula": "Ba3Mn2HfO9", "space_group": "P6_3/mmc", "property": "altermagnetism and spin splitting", "method": {"name": "r²SCAN+U (U = 1.7 eV on Mn)", "program": "dft", "known_error": "Its classing of a given order agreed with a second analysis for all 137 antiferromagnets in our tests, so it is as sure as the calculated order and structure."}, "notes": ["The values leave out spin–orbit coupling.", "The remaining notes are on the crystal's structure and ground state.", "In our tests on oxides, the gap in r²SCAN with a U missed measured ones by 0.5 eV on average, and was about as often too wide as too narrow.", "r²SCAN+U can choose the wrong magnetic order, or give one to a crystal that really has none."], "structure": {"cell": {"a": 5.73, "c": 14.01}, "sites": [["Ba", "2b", 0, 0, 0.25], ["Ba", "4f", "1/3", "2/3", 0.0947], ["Mn", "4f", "1/3", "2/3", 0.6588], ["Hf", "2a", 0, 0, 0], ["O", "6h", 0.522, 0.044, 0.25], ["O", "12k", 0.172, 0.344, 0.5845]], "relaxed_in": "r²SCAN+U (U = 1.7 eV on Mn)", "starting_structure": "a guess, made by putting other elements into another crystal's structure, and relaxing or resizing it with learned potentials"}, "values": {"is_altermagnet": false, "largest_spin_moment_within_a_sphere_μB": 2.59, "best_other_order_less_best_altermagnet_meV_per_magnetic_atom": -8.6}, "ground_state": {"method": "r²SCAN+U", "program": "dft", "energy_above_hull_meV_per_atom": 3, "magnetic_order": "antiferromagnetic"}, "notes_on_the_results": {"notes": ["In the calculated order, spins are opposed in all of the Mn–Mn pairs at 2.56 Å. The real crystal's pattern can be another.", "It isn't an altermagnet, since an inversion takes one spin's atoms to the other's, which makes the two spins' bands the same at every k-point. Of the orders that were searched, the best altermagnet lies 8.6 meV per Mn higher. That compares the best order of each sort on the structure and k-points of the search's rougher runs, and so leaves out what each gains by relaxing."]}}